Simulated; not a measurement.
{"material": "amorphous Al₂O₃", "defect": "Ag in place of Al", "method": "These results are calculated by density functional theory, in the hybrid HSE06 unless a key names another functional. The film is modelled by 6 periodic cells, with no surface, which were chosen from 8 for a low energy and a wide gap. First the learned potential PET-MAD-S 1.6 quenched them from the melt at about 60 K/ps, with springs to keep hot anions from pairing. r²SCAN then aged each by keeping whichever of over 100 local disturbances lowered it, and r²SCAN+rVV10 relaxed it to zero stress. Plain r²SCAN then relaxed its atoms once more. Each site is a random Al atom of a cell. The film only relaxes about the defect, and isn't melted or annealed with it, so an impurity that was there during growth may be bonded otherwise. Our plane-wave PAW DFT code relaxed each charge at fixed volume and spin, first in r²SCAN (500 eV) from distorted starts and from the neighbouring charges' structures, and then in HSE06 (450 eV) from the best of those, at the k-point (¼, ¼, ¼), with Γ too for the band edges. Spin–orbit coupling and zero-point motion are left out. Charged cells have Kumagai and Oba's correction, and vertical levels that of Gake et al., both in our own code, with the film's dielectric constants from perturbation theory in r²SCAN, at Γ in one to three of its cells.", "known_error": "In our tests, mostly on vacancies, H and main-group guests in oxides and nitrides, a site's thermodynamic level in HSE06 moved by 0.05 eV in VASP at the same structures (root mean square), by 0.2 in a cell four times as large, and by 0.2 with 60% more starts, which moved a mean of six sites by 0.1. Most hardly moved, and a few by 1 eV or more. Those starts moved HSE06's vertical levels by 0.4 eV, and formation energies in both HSE06 and r²SCAN by 0.2, apart from two sites in Si₃N₄. Where we compared them, HSE06's gaps of such cells lay from about 1.5 eV under measured ones (SiO₂ and AlN) to about 1 over (Nb₂O₅), so whether a level near an edge is in a real film's gap isn't settled.", "check_against_measurements": "In HSE06, eleven vertical levels in amorphous oxides were 0.9 eV from measured absorption, photoemission and detrapping energies (root mean square), which misses our bar of 0.6, though an absorption also has the attraction that these leave out. The error in a change was 1.2 eV, against 2.1 for predicting none. HSE06's thermodynamic levels in two silicate glasses failed against redox potentials in melts: under 80% of pairs were in order, and changes were worse than predicting none. A melt compensates each charge and these cells don't, and the errors follow the defect's charge, by about 1 eV for each unit.", "definitions": "A level is the Fermi level at which two relaxed charges are equal in energy, whatever barrier lies between them. A vertical level keeps the atoms of its first charge, and has no attraction between electron and hole. Each method's edges are its own highest filled and lowest empty levels of the same cell with nothing added. They can be tail states, and they and the film's own traps can lie on the miscoordinated atoms that a fast quench leaves. U is the level at which a charge gains an electron less that at which it loses one. It is given only at sites where every carrier is on or beside the defect, and the spin on the Ag changes in both steps with no bond between anions made or broken, so its mean needn't be the difference of the mean levels. A carrier counts as spread if under about half of it lies in a sphere of 15 atoms' volume. So small a cell can't hold a shallow, hydrogen-like state. A state with no unpaired electron is spin-restricted. Each method has its own state of each charge, which is the lowest that it found, except that one with a spread carrier has to be 0.7 eV lower to count, and one with a carrier trapped elsewhere 0.5 eV. Charges that weren't tried can be lower, as the film itself can trap further carriers. A bond is any contact within 0.45 Å of the covalent radii's sum that no third atom bridges at over 80°. Formation energies have the Fermi level at the method's own valence edge, and exchange atoms with fcc Ag and fcc Al. They leave out what the glass itself gained, where undoing the defect shows a gain. If the Ag held all the change, its formal valence would be the charge plus 3. An atom's spin or share is that in its Voronoi cell.", "charges_tried": ["+1", "0", "−1", "−2"], "site": "3 of 6", "place_angstrom": [1.89, 7.46, 0.78], "bonds_of_the_Al_that_was_there_in_r2scan": "O at 1.78, O at 1.82, O at 1.83, O at 1.85, O at 1.98 Å", "the_host_cells_atoms_by_number_of_bonds_in_r2scan": {"Al": {"4": 24, "5": 19, "6": 1}, "O": {"2": 4, "3": 59, "4": 3}}, "structure_before_relaxing_made_from_the_r2scan_host": {"lattice_angstrom": [[10.36, -0.039, 0.271], [-0.034, 10.699, -0.003], [0.277, 0.0, 10.578]], "positions_angstrom": {"Al1": [6.64, 3.49, 2.89], "Al2": [4.87, 0.6, 7.61], "Al3": [2.27, 4.06, 1.76], "Al4": [3.29, 3.56, 9.6], "Al5": [0.26, 8.84, 6.88], "Al6": [3.86, 2.22, 3.16], "Al7": [3.17, 7.87, 3.93], "Al8": [5.97, -0.2, 2.23], "Al9": [10.06, 8.43, 10.14], "Al10": [8.07, 2.17, 9.55], "Al11": [4.71, -0.04, 4.65], "Al12": [8.14, 10.13, 8.16], "Al13": [0.46, 6.26, 5.13], "Al14": [3.46, 5.35, 4.43], "Al15": [5.37, 5.02, 0.51], "Al16": [1.55, 4.8, 7.58], "Al17": [7.13, 4.72, 5.48], "Al18": [10.1, 0.79, 10.67], "Al19": [8.29, 7.27, 4.02], "Al20": [7.85, 9.95, 4.78], "Al21": [5.95, 6.98, 3.01], "Al22": [2.87, 0.37, 9.79], "Al23": [0.23, 5.87, 2.11], "Al24": [1.54, 1.74, 7.71], "Al25": [4.91, 2.13, 0.48], "Al26": [2.73, 7.64, 8.69], "Al27": [7.89, 6.03, 0.9], "Al28": [6.01, 8.45, 6.64], "Al29": [8.56, 1.35, 2.71], "Al30": [9.77, 3.57, 4.16], "Al31": [2.48, 9.98, 6.29], "Al32": [5.62, 10.11, 9.77], "Al33": [0.95, 1.42, 2.79], "Al34": [4.57, 7.96, 0.97], "Al35": [2.71, 10.08, 2.18], "Al36": [9.54, 3.67, 7.27], "Al37": [4.51, 5.61, 7.4], "Al38": [10.14, 9.27, 2.44], "Al39": [4.81, 3.06, 5.75], "Al40": [7.15, 7.49, 9.43], "Al41": [9.93, 0.85, 5.75], "Al42": [10.46, 4.06, 10.46], "Al43": [6.22, 3.58, 8.28], "O44": [9.73, 6.1, 3.99], "O45": [8.01, 3.18, 8.09], "O46": [0.76, 10.31, 5.93], "O47": [9.71, 9.16, 8.56], "O48": [5.12, 10.07, 6.33], "O49": [7.03, 6.0, 4.34], "O50": [5.39, 2.39, 2.24], "O51": [5.5, 8.72, 2.36], "O52": [8.98, 8.91, 3.73], "O53": [2.1, 6.56, 4.51], "O54": [1.24, 0.91, 9.28], "O55": [1.8, 3.81, 10.6], "O56": [6.08, 3.57, 4.6], "O57": [1.96, 5.85, 1.54], "O58": [8.75, 4.0, 5.64], "O59": [3.99, 3.88, 0.65], "O60": [2.33, 10.07, 0.54], "O61": [8.89, 0.64, 4.27], "O62": [9.52, 5.29, 1.0], "O63": [4.83, 7.33, 7.3], "O64": [8.72, 0.54, 9.47], "O65": [9.81, 9.76, 0.74], "O66": [3.24, 9.4, 4.8], "O67": [7.5, 0.5, 1.72], "O68": [6.82, 5.84, 10.0], "O69": [4.52, 6.76, 4.11], "O70": [0.61, 4.18, 2.72], "O71": [6.48, 0.24, 8.48], "O72": [6.27, 4.9, 6.99], "O73": [6.35, -0.06, 4.04], "O74": [3.4, 4.04, 3.31], "O75": [10.36, 2.04, 7.15], "O76": [5.26, 6.37, 12.15], "O77": [8.5, 10.51, 6.46], "O78": [2.94, 0.8, 7.09], "O79": [3.82, 1.87, 9.85], "O80": [7.62, 7.09, 2.31], "O81": [2.41, 2.12, 2.14], "O82": [4.13, 1.72, 4.85], "O83": [1.13, 10.33, 2.92], "O84": [2.72, 6.01, 7.96], "O85": [10.08, 7.45, 6.29], "O86": [6.79, 4.61, 1.56], "O87": [3.88, 4.59, 5.97], "O88": [6.04, 8.53, 10.32], "O89": [5.19, 0.34, 0.63], "O90": [4.09, 0.24, 2.92], "O91": [7.08, 8.35, 5.21], "O92": [0.41, 2.14, 4.32], "O93": [2.04, 8.68, 7.39], "O94": [2.98, 8.29, 2.2], "O95": [10.09, 1.34, 1.84], "O96": [8.33, 3.04, 3.17], "O97": [6.45, 2.78, 9.97], "O98": [4.09, 10.17, 8.88], "O99": [7.21, 8.49, 7.98], "O100": [10.36, 4.52, 8.72], "O101": [8.67, 7.4, 10.3], "O102": [3.35, 7.56, -0.3], "O103": [0.7, 4.76, 6.04], "O104": [5.34, 2.32, 7.24], "O105": [2.33, 3.29, 8.04], "O106": [1.25, 7.65, 9.76], "O107": [4.68, 4.48, 8.83], "O108": [9.48, 2.62, 10.47], "O109": [10.73, 7.66, 2.03], "Ag110": [1.89, 7.46, 0.78]}}, "gap_in_hse06_ev": 5.53, "gap_in_r2scan_ev": 4.41, "levels": [{"charges": "+1/0", "above_valence_edge_in_hse06_ev": 1.43, "below_conduction_edge_in_hse06_ev": 4.1, "above_valence_edge_in_r2scan_ev": 0.55, "notes_on_hse06": ["Here a carrier lies mainly on the film's atoms beyond the defect's first neighbours at charge +1, in a trap that the film has anyway or that the defect made."]}, {"charges": "0/−1", "above_valence_edge_in_hse06_ev": 2.47, "below_conduction_edge_in_hse06_ev": 3.06, "above_valence_edge_in_r2scan_ev": 1.84}, {"charges": "−1/−2", "above_valence_edge_in_hse06_ev": 2.43, "below_conduction_edge_in_hse06_ev": 3.1, "above_valence_edge_in_r2scan_ev": 1.77}, {"charges": "0/−2", "above_valence_edge_in_hse06_ev": 2.45, "below_conduction_edge_in_hse06_ev": 3.08, "above_valence_edge_in_r2scan_ev": 1.8}], "vertical_levels": [{"from_charge": "0", "to_charge": "−1", "above_valence_edge_in_hse06_ev": 3.9, "below_conduction_edge_in_hse06_ev": 1.63}, {"from_charge": "−1", "to_charge": "0", "above_valence_edge_in_hse06_ev": 1.15, "below_conduction_edge_in_hse06_ev": 4.38}, {"from_charge": "−1", "to_charge": "−2", "above_valence_edge_in_hse06_ev": 5.15, "below_conduction_edge_in_hse06_ev": 0.37}, {"from_charge": "−2", "to_charge": "−1", "above_valence_edge_in_hse06_ev": 0.94, "below_conduction_edge_in_hse06_ev": 4.59}], "u_by_charge_in_hse06_ev": {"−1": -0.04}, "states_in_hse06": [{"charge": "+1", "unpaired_electrons": 1, "carriers": "some trapped elsewhere in the film", "lowest_of_the_charges_tried_at_fermi_levels": "below 1.43 eV", "formation_energy_in_r2scan_ev": 8.33, "correction_included_in_hse06_ev": 0.35, "bonds_of_the_added_Ag": "O at 1.94, O at 1.96, O at 1.97, O at 1.99 Å", "atoms_with_most_spin": [{"atom": "O51", "spin": 0.86, "from_the_added_atom_angstrom": 4.6, "bonds": "Al at 1.91, Al at 1.93 Å"}], "other_minima": [{"uncorrected_energy_over_this_in_hse06_ev": 0.84, "unpaired_electrons": 1, "carriers": "on or beside the defect"}], "unpaired_electrons_tried_in_either_method": [1, 3], "starts": {"HSE06": 4, "r²SCAN": 17}, "largest_force_ev_per_angstrom": 0.027, "relaxed_positions_of_atoms_that_moved_over_0.15_angstrom": {"Al1": [6.72, 3.12, 2.91], "Al6": [3.72, 2.21, 3.24], "Al7": [3.38, 7.8, 3.95], "Al8": [5.88, 0.36, 2.19], "Al9": [10.1, 8.68, 10.03], "Al10": [7.89, 2.14, 9.8], "Al16": [1.51, 4.75, 7.34], "Al17": [7.2, 4.55, 5.52], "Al21": [6.04, 6.1, 2.94], "Al25": [4.73, 2.29, 0.51], "Al26": [2.92, 7.67, 8.4], "Al27": [8.05, 6.31, 0.83], "Al29": [8.77, 1.65, 2.86], "Al30": [10.02, 3.69, 4.48], "Al31": [2.45, 10.02, 6.14], "Al36": [9.35, 3.42, 7.49], "O45": [7.84, 2.99, 8.23], "O46": [0.72, 10.25, 5.79], "O47": [9.73, 9.37, 8.46], "O49": [7.1, 5.87, 4.44], "O50": [5.17, 2.33, 2.29], "O51": [5.64, 9.19, 1.87], "O53": [2.18, 6.7, 4.59], "O55": [1.75, 4.0, 10.58], "O56": [6.16, 3.37, 4.66], "O57": [1.98, 5.89, 1.88], "O58": [8.83, 3.97, 5.9], "O60": [2.66, 10.08, 0.53], "O64": [8.59, 0.52, 9.68], "O67": [7.33, 1.5, 1.98], "O68": [7.01, 5.89, 10.15], "O69": [4.59, 6.52, 4.03], "O84": [2.65, 5.99, 7.81], "O85": [10.11, 7.35, 6.46], "O86": [6.46, 4.58, 1.98], "O89": [5.39, 0.62, 0.48], "O93": [2.11, 8.68, 7.17], "O94": [3.29, 8.33, 2.3], "O96": [8.49, 3.26, 3.46], "O97": [6.36, 3.08, 10.16], "O100": [10.33, 4.5, 8.57], "O101": [8.73, 7.63, 10.26], "O102": [3.42, 7.37, -0.52], "O103": [0.92, 4.71, 5.67], "O106": [1.35, 8.09, 9.43], "O109": [10.48, 7.53, 1.86], "Ag110": [1.71, 7.22, 0.46]}}, {"charge": "0", "unpaired_electrons": 0, "carriers": "on or beside the defect", "lowest_of_the_charges_tried_at_fermi_levels": "above 1.43 eV and below 2.45 eV", "formation_energy_in_r2scan_ev": 8.88, "bonds_of_the_added_Ag": "O at 1.93, O at 1.96, O at 1.99, O at 1.99, O at 2.52 Å", "other_minima": [{"uncorrected_energy_over_this_in_hse06_ev": 0.92, "unpaired_electrons": 2}], "unpaired_electrons_tried_in_either_method": [0, 2], "starts": {"HSE06": 2, "r²SCAN": 18}, "largest_force_ev_per_angstrom": 0.02, "relaxed_positions_of_atoms_that_moved_over_0.15_angstrom": {"Al26": [2.97, 7.72, 8.43], "O57": [2.0, 5.82, 1.9], "O60": [2.55, 10.09, 0.55], "O93": [2.09, 8.67, 7.17], "O102": [3.44, 7.35, -0.47], "O106": [1.37, 8.03, 9.45], "O109": [10.52, 7.51, 1.91], "Ag110": [1.73, 7.18, 0.49]}}, {"charge": "−1", "unpaired_electrons": 1, "carriers": "on or beside the defect", "formation_energy_in_r2scan_ev": 10.72, "correction_included_in_hse06_ev": 0.04, "bonds_of_the_added_Ag": "O at 2.05, O at 2.08, O at 2.10, O at 2.11, O at 2.53 Å", "atoms_with_most_spin": [{"atom": "Ag110", "spin": 0.48}, {"atom": "O102", "spin": 0.14, "from_the_added_atom_angstrom": 2.1, "bonds": "Al at 1.80, Al at 1.83, Ag at 2.10 Å"}, {"atom": "O106", "spin": 0.13, "from_the_added_atom_angstrom": 2.1, "bonds": "Al at 1.74, Al at 1.84, Ag at 2.05 Å"}, {"atom": "O109", "spin": 0.13, "from_the_added_atom_angstrom": 2.1, "bonds": "Al at 1.74, Al at 1.81, Ag at 2.11 Å"}], "unpaired_electrons_tried_in_either_method": [1], "starts": {"HSE06": 1, "r²SCAN": 12}, "largest_force_ev_per_angstrom": 0.026, "relaxed_positions_of_atoms_that_moved_over_0.15_angstrom": {"Al3": [2.23, 3.99, 1.88], "Al26": [2.87, 7.69, 8.48], "O53": [2.12, 6.58, 4.66], "O57": [2.03, 5.75, 2.05], "O60": [2.52, 10.12, 0.54], "O70": [0.49, 4.04, 2.72], "O93": [2.14, 8.71, 7.2], "O102": [3.52, 7.49, -0.56], "O106": [1.24, 7.82, 9.32], "O109": [10.49, 7.51, 2.04], "Ag110": [1.75, 7.09, 0.49]}}, {"charge": "−2", "unpaired_electrons": 0, "carriers": "on or beside the defect", "lowest_of_the_charges_tried_at_fermi_levels": "above 2.45 eV", "formation_energy_in_r2scan_ev": 12.49, "correction_included_in_hse06_ev": 0.34, "bonds_of_the_added_Ag": "O at 2.08, O at 2.23, O at 2.24 Å", "unpaired_electrons_tried_in_either_method": [0, 2], "starts": {"HSE06": 1, "r²SCAN": 14}, "largest_force_ev_per_angstrom": 0.027, "relaxed_positions_of_atoms_that_moved_over_0.15_angstrom": {"Al3": [2.22, 3.87, 1.79], "Al5": [0.15, 8.85, 6.62], "Al7": [3.11, 7.79, 4.06], "Al8": [5.87, -0.1, 2.18], "Al9": [10.05, 8.25, 9.92], "Al10": [8.08, 2.02, 9.66], "Al13": [0.48, 6.09, 5.22], "Al15": [5.24, 5.18, 0.35], "Al16": [1.39, 4.88, 7.98], "Al17": [7.4, 4.7, 5.54], "Al18": [10.14, 0.56, 10.69], "Al19": [8.27, 7.56, 3.93], "Al20": [7.77, 10.13, 4.79], "Al21": [5.56, 7.25, 2.56], "Al22": [3.04, 0.37, 9.93], "Al23": [0.15, 5.84, 2.27], "Al26": [2.5, 7.55, 8.41], "Al30": [9.75, 3.43, 4.08], "Al32": [5.7, 10.27, 9.75], "Al33": [0.91, 1.54, 2.64], "Al34": [4.07, 8.28, 0.63], "Al35": [2.74, 9.96, 2.33], "Al36": [9.58, 3.57, 7.4], "Al39": [5.01, 3.14, 5.73], "Al42": [10.42, 3.87, 10.84], "O44": [10.28, 5.11, 4.14], "O45": [8.06, 3.06, 8.21], "O46": [0.72, 10.33, 5.79], "O47": [9.68, 9.07, 8.39], "O48": [5.27, 10.13, 6.32], "O49": [7.91, 6.05, 4.7], "O51": [5.19, 8.92, 2.14], "O52": [8.75, 9.29, 3.56], "O53": [2.2, 6.47, 4.81], "O54": [1.37, 0.82, 9.41], "O55": [1.86, 3.97, 10.58], "O56": [6.19, 3.79, 4.54], "O57": [1.86, 5.57, 2.14], "O58": [8.79, 3.6, 5.73], "O60": [2.92, 9.91, 0.61], "O61": [8.71, 0.94, 4.4], "O62": [9.39, 5.25, 1.18], "O63": [4.93, 7.23, 7.0], "O64": [8.79, 0.39, 9.52], "O65": [10.12, 9.45, 0.62], "O69": [4.53, 6.68, 3.9], "O70": [0.44, 3.33, 2.16], "O71": [6.61, 0.36, 8.47], "O74": [3.31, 3.85, 3.39], "O76": [4.95, 6.64, 11.73], "O80": [7.3, 7.12, 2.39], "O81": [2.53, 1.98, 2.0], "O82": [4.32, 1.75, 4.9], "O84": [2.79, 5.91, 7.84], "O85": [10.08, 7.56, 5.83], "O86": [6.56, 4.79, 1.59], "O88": [5.94, 8.66, 10.26], "O89": [5.2, 0.51, 0.59], "O93": [1.93, 8.67, 7.18], "O94": [2.75, 8.23, 2.45], "O95": [9.97, 0.86, 1.89], "O96": [8.27, 3.03, 3.0], "O98": [4.19, 10.36, 8.83], "O100": [10.28, 4.29, 9.06], "O101": [8.57, 7.5, 10.41], "O102": [3.27, 7.78, -0.85], "O103": [0.46, 4.9, 6.5], "O106": [0.9, 7.17, 9.12], "O108": [9.49, 2.4, 10.66], "O109": [10.03, 7.46, 2.79], "Ag110": [1.77, 6.71, 0.4]}}]}